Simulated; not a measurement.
{"property": "migration barrier of a dopant or an impurity", "host": "NiSi2", "host_structure": "fluorite-type", "guest": "Ag", "defect": "Ag on a site of Ni, paired with a vacancy of Ni", "definition": "The highest point of the lowest path that was found on which the guest can travel without end in at least one direction, counted from the defect's lowest form (a form is a relaxed local minimum). As for diffusion in equilibrium, the path needn't pass through that form, though a guest that starts there has to get out of it first. In r²SCAN that form isn't the plain pair here, but the same atoms rearranged: Ag 0.3 Å from a site of Si, with a site of Ni empty 2.3 Å from its own, and a host atom on another element's site. Only paths on which the vacancy stays within 5.3 Å of the guest's site count, so the path has any way that the vacancy needs round the guest as well as their exchange. At most one host atom may be on a site of another element, and it has to stay near the guest. It leaves out the energy to form the vacancy.", "method": "Plane-wave PAW DFT in our DFT code, on the host's r²SCAN lattice, with the supercell fixed and all atoms free. Forms were relaxed from many starts and joined by climbing-image elastic bands, in r²SCAN at 420 eV, in 96 sites with 2×2×2 k-points. In all it took 73 relaxations and 78 bands in r²SCAN. r²SCAN's barrier is from single points on the deciding structures, at 520 eV with 4×4×4 k-points. It has no spin polarisation. There is no zero-point, thermal, spin–orbit or added dispersion term.", "known_errors": "r²SCAN missed 10 measured activation energies of solutes in Cu and Al by 0.23 eV on average (at worst 0.56 too low). No other host was checked. The search can miss a lower form or path. A second one, with other random starts and twice the effort, moved 3 of 97 barriers by over 0.1 eV. VASP, on the same structures, came within 0.02 eV of 18 r²SCAN barriers of closed-shell defects in hosts with a gap, on average, and 0.11 at worst.", "doubts": ["Some of these results are doubtful; see the notes after them."], "migration_barrier_eV": {"r2SCAN": 3.76}, "r2SCAN_barrier_is_for_travel": "in all three dimensions", "highest_hop_in_which_the_guest_moves": {"top_over_the_lowest_form_eV": {"r2SCAN": 3.52}, "top_over_its_own_lower_end_in_r2SCAN_as_relaxed_eV": 2.53}, "directions": {"about": "These are r²SCAN's as relaxed, and those by extent count from form A. Directions and planes are in the conventional cell, and stand for their equivalents, which together may span more dimensions than one path does. All but the lowest had a lighter search, and so are upper bounds.", "r2SCAN_barriers_by_extent_of_travel_eV": {"in all three dimensions": 3.55}, "r2SCAN_top_of_the_lowest_path_over_the_lowest_pair_with_no_antisite_eV": 2.6}, "path": {"about": "Structures and energies here are r²SCAN's as relaxed, before the final single points, and energies count from form A. A letter stands for all of a form's copies by symmetry, and a hop may be taken either way. Up to five of the lowest forms are listed, with those on the path. Other atoms than those named may lie well off their sites.", "forms": {"A": {"r2SCAN_energy_eV": 0.0, "is": "Ag 0.3 Å from a site of Si, with a site of Ni empty 2.3 Å from its own, and a host atom on another element's site. Nearest to the guest are 4 Si at 2.54 to 2.56 Å, 2 Ni at 2.58 Å and 3 Si at 2.82 to 2.90 Å."}, "B": {"r2SCAN_energy_eV": 0.79, "is": "Ag on a site of Ni, with a site of Si empty 2.3 Å from its own, and a host atom on another element's site. Nearest to the guest are 7 Si at 2.45 to 2.57 Å."}, "C": {"r2SCAN_energy_eV": 0.95, "is": "Ag on a site of Ni, with a site of Ni empty 3.8 Å from its own. Nearest to the guest are 8 Si at 2.49 to 2.53 Å."}, "D": {"r2SCAN_energy_eV": 1.33, "is": "Ag on a site of Ni, with a site of Si empty 4.5 Å from its own, and a host atom on another element's site. Nearest to the guest are 8 Si at 2.49 to 2.51 Å."}, "E": {"r2SCAN_energy_eV": 2.5, "is": "Ag on a site of Si, with a site of Ni empty 2.3 Å from its own, and a host atom on another element's site. Nearest to the guest are 7 Si at 2.45 to 2.86 Å and 2 Ni at 2.56 to 2.63 Å."}}, "hops": [{"hop": 1, "between": ["A", "E"], "largest_moves": "Ni by 2.9 Å", "r2SCAN_energies_along_it_eV": [0.0, 0.26, 1.58, 2.87, 3.55, 3.33, 2.87, 2.64, 2.5], "is_the_highest": true}, {"hop": 2, "between": ["A", "B"], "largest_moves": "Ag by 1.9 Å", "r2SCAN_energies_along_it_eV": [0.0, 0.22, 0.7, 0.95, 0.86, 0.79]}, {"hop": 3, "between": ["B", "C"], "largest_moves": "Si by 2.0 Å", "r2SCAN_energies_along_it_eV": [0.79, 1.15, 1.49, 1.37, 1.07, 0.95]}, {"hop": 4, "between": ["C", "C"], "largest_moves": "Ag by 3.7 Å", "r2SCAN_energies_along_it_eV": [0.95, 1.51, 2.77, 3.48, 3.47, 3.25, 2.14, 1.28, 0.95]}], "a_sequence_of_hops_that_repeats": [1, 1, 2, 3, 4, 3, 2], "at_the_highest_saddle": "Nearest to the guest are 6 Si at 2.43 to 2.82 Å, 2 Ni at 2.44 to 2.61 Å and 1 Si at 3.02 Å."}, "r2SCAN_as_relaxed_by_sites_in_the_supercell_eV": {"96": 3.55}, "structures": {"about": "The cells are the host's r²SCAN ones. The atoms are those within 4.5 Å of the guest, in Å from it, as r²SCAN relaxed them. The saddle needn't lie beside the lowest form.", "space_group": "Fm-3m (225)", "conventional_cell_ang": [[5.386, 0.0, 0.0], [0.0, 5.386, 0.0], [0.0, 0.0, 5.386]], "supercell_ang": [[0.0, 0.0, 10.772], [10.772, 0.0, 0.0], [0.0, 10.772, 0.0]], "lowest_form": ["Ag 0.00 0.00 0.00", "Si 1.25 -1.56 -1.56", "Si -0.15 2.53 -0.17", "Si -0.15 -0.17 2.53", "Si 2.56 -0.04 -0.04", "Ni -1.59 1.27 -1.59", "Ni -1.59 -1.59 1.27", "Si -2.81 -0.17 -0.17", "Si -0.22 -0.10 -2.89", "Si -0.22 -2.89 -0.10", "Si -0.08 2.43 2.43", "Si 2.49 -0.11 2.49", "Si 2.49 2.49 -0.11", "Si -2.87 2.54 -0.17", "Si -2.87 -0.18 2.54", "Si -0.16 2.54 -2.89", "Si -0.16 -2.89 2.55", "Si 2.62 -0.12 -2.94", "Si 2.62 -2.94 -0.12", "Si -2.86 -2.87 -0.17", "Si -2.86 -0.17 -2.87", "Si -0.19 -2.95 -2.95", "Si 2.47 2.44 2.44", "Ni -1.51 1.19 3.87", "Ni 1.20 3.86 -1.51", "Ni -1.51 3.87 1.19", "Ni 1.20 -1.52 3.87", "Ni 3.91 -1.52 1.19", "Ni 3.91 1.19 -1.52"], "highest_saddle": ["Ag 0.00 0.00 0.00", "Si 1.16 -1.43 -1.59", "Ni -1.86 1.58 0.06", "Si 2.51 0.06 -0.01", "Si -0.24 -0.02 2.59", "Ni -1.67 -1.49 1.35", "Si 0.03 2.67 0.01", "Si -0.30 -2.76 -0.06", "Si -0.39 0.12 -2.79", "Si -3.01 -0.24 -0.09", "Si 2.42 0.04 2.53", "Si 2.44 2.64 -0.07", "Si -0.17 2.58 2.55", "Si 2.51 -2.79 -0.10", "Si -0.23 -2.77 2.60", "Si -0.28 2.61 -2.78", "Si 2.56 0.02 -2.90", "Si -2.94 -0.03 2.62", "Si -2.87 -0.01 -2.76", "Si -2.95 -2.76 -0.11", "Si -0.28 -2.83 -2.91", "Ni 3.83 -1.39 1.24", "Ni 1.13 -1.38 3.89", "Ni 3.82 1.33 -1.45", "Si 2.41 2.57 2.55", "Ni 1.11 -4.10 1.22", "Ni 1.11 4.00 -1.52", "Ni -1.61 3.96 1.22", "Si -3.28 3.01 -0.12", "Ni -1.59 1.32 3.97", "Si 2.46 -2.74 2.57"]}, "notes_on_the_results": {"doubts": ["In r²SCAN the search met a form with two or more host atoms on other elements' sites, 3.2 eV under the path's top. It doesn't follow such forms, and a path through them could be lower."]}, "warnings_in_any_run_including_those_set_aside": {"cutoff_below_recommended": "The cutoff of 420 eV is below the recommended 500 eV.", "neb_end_point": "The last end point is at least 0.873 eV higher than another geometry on the same side of the energy maximum, so the barrier from this end point is underestimated.", "barrier_in_doubt": "The path is highest at an end point, so it has no barrier, to the accuracy of force_tolerance."}, "run_times": ["a stretch of the search, which is many r²SCAN relaxations and elastic bands, in our DFT code, 6 runs (95 atoms): 4,235 to 6,979 s each on 16 vCPUs (AMD EPYC, Intel Xeon).", "r²SCAN single point, at the higher cutoff and on the finer mesh, in our DFT code, 5 runs (95 atoms): 218 to 343 s each on 16 vCPUs (AMD EPYC, Intel Xeon)."]}